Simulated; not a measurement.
{"formula": "Te2SeO7", "space_group": "Pmn2_1", "property": "point defect", "of": {"defect": "C on O's site", "site": ["O", "2a", 0, 0.6649, 0.5561]}, "method": {"name": "r²SCAN+rVV10 supercell at one k-point, searched from several starting structures in PBEsol, relaxed in VASP, given its energies by single points in our DFT code, corrected for its size, and set against HSE06's band edges", "program": "VASP 6.6.1 for the supercells' structures, with our DFT code for their energies, our DFT code for the band edges and the permittivity, and pydefect 0.10.1 for the correction", "known_error": "Twenty-four acceptors' levels were 0.26 eV from measured ones on average, and mostly too deep, and localised holes were up to 0.8 eV too deep; formation energies were 0.5 eV off for Schottky and Frenkel pairs, nearly all in halides, and a like calculation of neutral oxygen vacancies was 0.8 eV off. All those tests but the oxygen vacancies' had VASP's energies for the supercells, and not our DFT code's. The cells weren't relaxed again in our DFT code, which would usually change the energies only slightly. A capture's relaxation and emission peak are more sensitive to that."}, "notes": ["The remaining notes are on the crystal's structure and ground state.", "The gap in r²SCAN+rVV10 is typically 20 to 30% too narrow, by our tests."], "caution": "Some of these results are doubtful; see the notes after them.", "structure": {"cell": {"a": 8.577, "b": 7.371, "c": 4.768}, "sites": [["Te", "4b", 0.2062, 0.1709, 0], ["Se", "2a", 0, 0.4595, 0.4315], ["O", "2a", 0, 0.103, 0.1293], ["O", "2a", 0, 0.3027, 0.6792], ["O", "2a", 0, 0.6649, 0.5561], ["O", "4b", 0.1588, 0.431, 0.2363], ["O", "4b", 0.2147, 0.9165, 0.8469]], "relaxed_in": "r²SCAN+rVV10", "starting_structure": "a calculated one from the Open Quantum Materials Database"}, "values": {"host_band_gap_eV": 4.55, "stable_charges": [2, 0, -1, -2], "transition_levels": [{"charges": "+2/0", "above_valence_band_eV": 1.96, "below_conduction_band_eV": 2.59}, {"charges": "0/-1", "above_valence_band_eV": null, "below_conduction_band_eV": null}, {"charges": "-1/-2", "above_valence_band_eV": 2.91, "below_conduction_band_eV": 1.64, "kind": "hole localised at the defect"}], "formation_energy_with_fermi_level_at_valence_band_top_eV": {"+2": null, "+1": 3.35, "0": 5.21, "-1": 7.24, "-2": 10.15}, "formation_energy_with_fermi_level_in_mid_gap_eV": 4.96, "growth_for_these_energies": {"chemical_potentials_from_elements_at_0_K_eV": {"C": -2.84, "O": -0.66}, "in_equilibrium_with": ["the phases into which the crystal would decompose, in its place", "solid TeO₃ from the Materials Project", "solid CO₂ from the Materials Project", "solid Te₄O₉ from the Materials Project"]}, "unpaired_electrons": {"+2": null, "0": 0, "-1": 1, "-2": 0}}, "ground_state": {"method": "r²SCAN+rVV10", "program": "our DFT code", "energy_above_hull_meV_per_atom": 37, "magnetic_order": "none"}, "notes_on_the_results": {"notes": ["Charges from +2 to −2 were calculated, in a supercell of 80 atoms whose images lie 11.3 Å apart. There, at one mean-value k-point, away from Γ, VASP relaxed 20 defect structures with PBEsol, and then, with r²SCAN+rVV10, the best at each charge that the defect held. A relaxation stops, often at its first step in the second functional, once it is predicted to gain under 4 meV more in the first or 8 meV in the second, and that gain is counted. One that runs out of steps may have up to 50 meV left. The size correction (after Kumagai and Oba) uses a static permittivity of 12.2 to 15.3 by axis. Of three sites it is on the one that is lowest at a charge of −2, by 0.08 and 0.90 eV in PBEsol. Its other charges were started only there, and on another site its levels may differ. Of the five sites that O has, only three were calculated.", "Aligned by the mean electrostatic potential, HSE06's valence-band top lies 0.55 eV below r²SCAN+rVV10's, and its conduction-band bottom 0.40 eV above r²SCAN+rVV10's, whose gap is 3.60 eV with the supercell's settings. These values leave out spin–orbit coupling, which narrows the ground state's gap by 0.04 eV. Unless it is said below, a deep level stays put while those edges move, so its depth changes by that edge's shift.", "The formation energies and levels are from single points in our DFT code with r²SCAN+rVV10, at the same k-point, on the structures that VASP relaxed: the perfect cell's and the defect's at charges of +2, +1, 0, −1 and −2, and also as the trapped hole distorts it. The elements' energies are our DFT code's too, as the chemical potentials are. The structures, the spins, the orbitals that decide which states count and the relaxation that follows a capture are VASP's. So are r²SCAN's own gap and band edges above, and the energy by which the perfect crystal traps a carrier, which therefore compares only roughly with the energies here.", "The level (+2/0) takes more than one electron at once (negative U), and there the charge +1 lies 0.10 eV higher. The level (0/−1) isn't settled, since if the localised hole comes out too deep, it comes out too near the valence band. The crossing (0/−2) doesn't depend on that, and lies 2.47 eV above the valence-band top. At the level (−1/−2) the hole is localised on a single Se (one with 2 O neighbours). Its energy is taken from the orbital that it empties, in the distorted cell with that orbital filled, since r²SCAN would spread it out, and moves with the valence-band top from r²SCAN to HSE06.", "At a charge of −2, it has 1 O at 1.16 Å, where O had 1 Se at 1.63 Å (of which 1 Se is now 2.54 Å away), and lies 1.4 Å off the site, and one Se atom has moved 1.4 Å off its site. At a charge of 0, it has 1 O at 1.19 Å, where O had 1 Se at 1.63 Å (of which 1 Se is now 3.89 Å away), and lies 2.5 Å off the site, and one O atom has moved 1.6 Å off its site. At a charge of +2, it has 1 O at 1.13 Å, where O had 1 Se at 1.63 Å (of which 1 Se is now 3.56 Å away), and lies 2.3 Å off the site, and one O atom has moved 2.1 Å off its site. At a charge of −1 the defect has the localised hole. 51% of its orbital is on one Se, with 28% in all on two O nearby. The Se's 2 bonds to O, of 1.77 Å, shorten by 0.05 Å. The Se moves 0.63 Å relative to those neighbours. Another bond of 2.04 Å, between one O and one Te, lengthens by 0.20 Å. Farther out, one C at 2.54 Å moves most, by 1.20 Å.", "By these energies the crystal can't form from O₂ at 1000 K and 1 bar (−1.10 eV for O), so, of the growths that its competing phases allow, the one that needs the least of that gas is taken, whether or not it is the best. These energies put the crystal 37 meV per atom above its competing phases of other formulas, so it is taken as level with them, which narrows the chemical potentials' range or fixes them.", "By this method a hole also traps itself in the perfect crystal, by 0.43 eV, so no more than the rest of its depth binds it to the defect.", "These numbers aren't settled, and are only for information. Counted from the valence-band top, the runs put the level (0/−1) at 2.03 eV.", "By this method, the last electron at a charge of −2 is bound hardly more deeply, if at all, than one that traps itself in the perfect crystal, which gains 1.56 eV with its self-interaction avoided. So it may belong or pass to the host, and that charge may not be stable. At a charge of 0 and +2 it has moved so far that it is really an interstitial beside a vacancy. Only the nearest neighbours are listed, so longer bonds may be left out. HSE06 often makes so wide a gap too narrow, by a few tenths of an eV or, in the widest, by over 2 eV, so levels may lie further from one edge or both than is given, and one just inside the true gap may be missed. The edges' error also passes into the formation energies of charged states, and of those with a shallow or localised carrier.", "At one or more charges, the potentials at the distant atoms, on which the correction for the supercell's size is aligned, disagree among themselves. So that correction is unusually uncertain there, and the values that it's likeliest to spoil aren't given.", "With two or more holes, this defect may have a lower structure than the search found, since the atoms around it can then bond or move in more ways than were tried. So the values that this is likeliest to change aren't given, and the others are for the structures that were found."]}, "run_times": {"this_property": ["Our DFT code, r²SCAN single point, 2 runs (20 atoms): 11 s (45 k-points) and 34 s (144 k-points) on 4 vCPUs (Intel Xeon).", "Our DFT code, r²SCAN single point with band energies, 2 runs (20 atoms, 45 k-points): 14 s (bands at 47 k-points) and 17 s (bands at 64 k-points) on 16 vCPUs (AMD EPYC).", "Our DFT code, r²SCAN single point with band energies, 2 runs (20 atoms): 16 s (72 k-points, bands at 4 k-points) and 23 s (45 k-points, bands at 10 k-points) on 4 vCPUs (AMD EPYC).", "Our DFT code, HSE06 single point with band energies (20 atoms, 24 k-points, bands at 4 k-points): 1.8 min on 16 vCPUs (AMD EPYC).", "Our DFT code, r²SCAN DFPT Γ-point phonons, permittivity and Born charges with their ground state (20 atoms, 45 k-points, further k-points of its own for the field's response): 56 s on 16 vCPUs (AMD EPYC).", "pydefect, finite-size charge corrections, 29 runs: 2 to 4 s each on 4 vCPUs (AMD EPYC), summing to 70 s.", "Our DFT code, r²SCAN+rVV10 single point, 7 runs (80 atoms, 1 k-point): from 29 s to 66 s (spin-polarised, charged cell) on 4 vCPUs (Intel Xeon), summing to 5.3 min.", "Our DFT code, r²SCAN+rVV10 single point with band energies, 2 runs (20 atoms, 72 k-points): 21 s (bands at 14 k-points) and 45 s (bands at 4 k-points) on 4 vCPUs (Intel Xeon).", "Its runs, timed or not, include those on the perfect crystal, and any on an element, but not those behind its hull of competing phases."]}}